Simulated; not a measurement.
{"formula": "Ti2OF5", "space_group": "P3_221", "property": "electric field gradients and quadrupole couplings", "method": {"name": "r²SCAN+U (U = 1.4 eV on Ti)", "program": "dft", "known_error": "In our tests on 74 crystals, none a known magnet or with a U, 83 quadrupole couplings lay typically 10% from the measured ones, but small ones can be far off, and in four salts with nearly degenerate d orbitals Fe's Mössbauer splittings were mostly 1.6 to 3 times too large."}, "notes": ["The gradients are for atoms at rest. Vzz is the tensor's principal value of largest size. A coupling is the size of eQVzz/h, for the isotope's tabulated quadrupole moment Q (Stone, IAEA, INDC(NDS)-0833, 2021). A site's number counts its element's sites in the structure's order.", "The gradients are those of the magnetic state, whose order, uneven filling of the orbitals or slight distortion can give a site a gradient or an asymmetry that the structure's symmetry forbids. Where it makes a site's atoms differ, the largest is given. An NQR line leaves out the hyperfine field of that order, which would split it.", "The remaining notes are on the crystal's structure and ground state.", "In our tests on five chlorides and bromides, the gap in r²SCAN with a U was up to 1.5 eV too narrow. We have tested no fluoride, whose gap may be several eV too narrow.", "r²SCAN+U can choose the wrong magnetic order, or give one to a crystal that really has none.", "A U can give moments to a compound with one d electron that really has none, as it does the metal SrVO₃, and VO₂, whose ions really pair."], "caution": "Some of these results are doubtful; see the notes after them.", "values": {"sites": {"Ti": {"Vzz_1e21_V_per_m2": -6.98, "asymmetry": 0.98, "isotope": "49Ti", "quadrupole_coupling_size_MHz": 41.7, "highest_NQR_line_MHz": 8.01}, "O": {"Vzz_1e21_V_per_m2": -1.58, "asymmetry": 0.83, "isotope": "17O", "quadrupole_coupling_size_MHz": 0.978, "highest_NQR_line_MHz": 0.266}, "F1": {"Vzz_1e21_V_per_m2": 8.85, "asymmetry": 0.16}, "F2": {"Vzz_1e21_V_per_m2": 8.42, "asymmetry": 0.22}, "F3": {"Vzz_1e21_V_per_m2": 9.19, "asymmetry": 0.37}}}, "structure": {"cell": {"a": 5.374, "c": 13.504}, "sites": [["Ti", "6c", 0.0156, 0.3227, 0.0788], ["O", "3a", 0.867, 0, "2/3"], ["F", "3b", 0.7703, 0, "1/6"], ["F", "6c", 0.1223, 0.681, 0.5067], ["F", "6c", 0.2372, 0.6831, 0.0039]], "relaxed_in": "r²SCAN+U (U = 1.4 eV on Ti)", "starting_structure": "a guess, made by putting other elements into another crystal's structure, and relaxing or resizing it with learned potentials"}, "ground_state": {"method": "r²SCAN+U", "program": "dft", "energy_above_hull_meV_per_atom": 21, "magnetic_order": "ferromagnetic", "kind_of_order_is_decided_in_this_method": false}, "notes_on_the_results": {"notes": ["Where the asymmetry is near 1, Vzz's sign and axis say little.", "The remaining notes are on the crystal's structure and ground state.", "The search of magnetic orders also led to another form, with space group C2 and 13.80 Å³ per atom, which is 5 meV per atom lower.", "Another structure of this formula, one built by analogy with a form of V₂OF₅, in space group P2_1, lies 11 meV per atom below the crystal.", "The magnetic order is undecided, since the lowest states are too close to rank with confidence.", "The gap depends on the order: in r²SCAN+U and on the same k-points, another state, with opposed spins and no net moment, has no gap."]}, "run_times": {"this_property": ["r²SCAN+U single point with electric field gradients (24 atoms, 400 k-points, spin-polarised): 68 s on 16 vCPUs (AMD EPYC)."]}}